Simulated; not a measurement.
{"formula": "BaAgAuF6", "space_group": "C2", "property": "band gap", "method": {"name": "HSE06, without phonons or spin–orbit coupling, but for the values that name the coupling", "program": "dft", "known_error": "In our one test on a compound with trivalent Cu, Ag or Au, the mixed-valent AgO, HSE06's gap was a few tenths of an eV narrower than the measured one, though it often overstates other metals' gaps between d levels."}, "notes": ["HSE06's band edges were sought on its k-mesh, at points where the ground state's bands lie at or near their edges, and where its own levels pointed to a narrower gap. So a place that symmetry doesn't fix is usually taken from those bands, and is only rough.", "The change that spin–orbit coupling makes to the gap is from HSE06 made self-consistent with it.", "Coordinates of k are in the reciprocal axes of the conventional cell."], "values": {"band_gap_eV": 1.85, "gap_type": "indirect", "valence_top_at": "zone-boundary point k = (1, 0, −0.5)", "conduction_bottom_at": "near k = (0.42, 0.04, −0.68)", "least_direct_gap_eV": 2.01, "least_direct_gap_at": "near k = (0.67, 0, −0.43)", "band_gap_with_spin_orbit_eV": 1.92, "least_direct_gap_with_spin_orbit_eV": 2.07}, "structure": {"cell": {"a": 8.049, "b": 5.783, "c": 7.74, "beta": 120.33}, "sites": [["Ag", "2a", 0, 0, 0], ["Ba", "2b", 0, 0.7014, 0.5], ["Au", "2a", 0, 0.5026, 0], ["F", "4c", 0.134, 0.9891, 0.3207], ["F", "4c", 0.1599, 0.5063, 0.8777], ["F", "4c", 0.2217, 0.5043, 0.2668]], "relaxed_in": "r²SCAN", "starting_structure": "a calculated one from the Alexandria database"}, "ground_state": {"method": "r²SCAN", "program": "dft", "energy_above_hull_meV_per_atom": 73, "band_gap_eV": 0.7, "band_gap_with_spin_orbit_eV": 0.74, "magnetic_order": "none"}, "notes_on_the_results": {"notes": ["In hindsight, the test on AgO probably shows no error of HSE06's.", "The remaining notes are on the crystal's structure and ground state.", "The crystal's relaxation began in space group P1 with 9 atoms in the primitive cell, and ended within 0.03 Å of the higher symmetry of space group C2."]}, "run_times": {"this_property": ["HSE06 single point with band energies, 2 runs (9 atoms): 14 s (36 k-points, bands at 2 k-points) and 65 s (120 k-points, bands at 7 k-points) on 16 vCPUs (AMD EPYC).", "HSE06+SOC single point with band energies (9 atoms, 36 k-points, bands at 2 k-points): 2.8 min on 16 vCPUs (AMD EPYC).", "Together these used 66 vCPU-minutes."]}}